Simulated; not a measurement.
{"formula": "KYTe2", "space_group": "R-3m", "property": "refractive index and optical absorption", "method": {"name": "r²SCAN+rVV10 by independent particles, moved to HSE06's gap, without excitons, local fields, phonons or spin–orbit coupling", "program": "dft", "known_error": "In our tests on 54 crystals with direct gaps over 1.2 eV, it missed the refractive index measured below the gap by 3% on average, while Abbe numbers were about a quarter too high, and absorption near the edge was often only half the measured."}, "notes": ["The onsets share the error of HSE06's gap. In our tests on 150 semiconductors to which it gave 1 to 4 eV, HSE06 missed the measured gap by 0.3 eV on average, and was up to about 1 eV too narrow in ionic ones.", "The remaining notes are on the crystal's structure and ground state.", "The gap in r²SCAN+rVV10 is typically 20 to 30% too narrow, by our tests.", "With spin–orbit coupling a gap in r²SCAN+rVV10 is usually too narrow, so it needn't be nearer the real one than the gap without."], "caution": "Some of these results are doubtful; see the notes after them.", "values": {"refractive_index_at_long_wavelengths": 2.45, "electronic_permittivity": 6.02, "refractive_index_at_589_nm": 2.71, "refractive_index_at_589_nm_by_polarisation": {"across c": 2.79, "along c": 2.53}, "birefringence_at_long_wavelengths": 0.153, "birefringence_at_589_nm": 0.261, "abbe_number": null, "onset_of_direct_absorption_at_1_per_μm_eV": 3.02, "onset_above_band_gap_eV": 1.05, "onset_of_direct_absorption_at_10_per_μm_eV": 3.08, "direct_absorption_at_589_nm_per_μm": 0, "efficiency_of_an_ideal_solar_cell_0.5_μm_thick_by_direct_absorption_percent": 2.5}, "structure": {"cell": {"a": 4.464, "c": 24.301}, "sites": [["K", "3a", 0, 0, 0], ["Y", "3b", 0, 0, 0.5], ["Te", "6c", 0, 0, 0.2373]], "relaxed_in": "r²SCAN+rVV10", "starting_structure": "a calculated one from the Materials Project"}, "ground_state": {"method": "r²SCAN+rVV10", "program": "dft", "energy_above_hull_meV_per_atom": 0, "magnetic_order": "none"}, "notes_on_the_results": {"notes": ["Every transition is moved up by 0.49 eV, which makes the least direct gap 3.02 eV, as in HSE06. The band gap in HSE06 is 1.97 eV, and without phonons nothing is absorbed between the two.", "The transition across r²SCAN+rVV10's least direct gap, at Γ, is allowed: its Kane energy 2|p|²/m is 2.81 eV, as a mean over polarisations (4.1 across c and 0.14 along c). Several states lie at each end, and the Kane energy is summed over those at one end.", "The polarisations' onsets lie close together: their spread, from where one reaches 1 per μm to where all do, is 0.07 eV.", "Up to 10 eV, the mean ε₂, smoothed, has peaks of 11 at 3.3 eV, 9.3 at 5.4 eV and 8.5 at 6.3 eV.", "The mean index rises by 0.2820 from 656 to 486 nm, for an Abbe number of 6.1, which doesn't count, since with phonons the crystal would absorb some of that light across its indirect gap.", "Sunlight (AM1.5G) offers 15.2 mA/cm² above the band gap of 1.97 eV, of which a film 500 nm thick on a mirror, with no reflection at its front, absorbs 1.7 by direct transitions. With only the radiative loss of a perfect absorber with that gap, a film's efficiency would be 2.5%. With so indirect a gap a real film also absorbs with a phonon's help, as silicon does, and could be far more efficient.", "Spin–orbit coupling, which is left out, narrows the least direct gap by 0.33 eV, and may move the onsets by as much. A solar cell's efficiency could be far from this one."]}, "run_times": {"this_property": ["HSE06 single point with band energies (4 atoms, 64 k-points, bands at 2 k-points): 10 s on 16 vCPUs (AMD EPYC).", "r²SCAN+rVV10 single point with independent-particle optics, 2 runs (4 atoms, 196 k-points): 10 s (1 k-point for the optics, 16 empty bands) and 85 s (30 empty bands) on 4 vCPUs (AMD EPYC).", "Together these used 9.0 vCPU-minutes."]}}